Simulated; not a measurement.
{"formula": "Sc8CSe3S3", "space_group": "R-3m", "property": "band gap", "method": {"name": "HSE06, without phonons or spin–orbit coupling", "program": "dft", "known_error": "In our tests HSE06 closed several narrow gaps, of up to 0.3 eV, and an optical one of 0.75 eV. A zero can also be false where the real crystal has a lower symmetry."}, "notes": ["The calculation keeps the crystal's symmetry, so it could miss a gap that needs orbitals or charges to order, or atoms to pair."], "values": {"band_gap_eV": 0.0}, "structure": {"cell": {"a": 7.37, "c": 18.558}, "sites": [["Sc", "6c", 0, 0, 0.2596], ["Sc", "18h", 0.1503, 0.8497, 0.0695], ["C", "3a", 0, 0, 0], ["Se", "9d", 0.5, 0, 0.5], ["S", "9e", 0.5, 0, 0]], "relaxed_in": "r²SCAN", "starting_structure": "a calculated one from the Alexandria database"}, "ground_state": {"method": "r²SCAN", "program": "dft", "energy_above_hull_meV_per_atom": 38, "band_gap_eV": 0.0, "magnetic_order": "none"}, "run_times": {"this_property": ["HSE06 single point with band energies (15 atoms, 4×4×4 k-mesh, bands at 8 k-points): 47 s on 16 vCPUs (AMD EPYC)."]}}